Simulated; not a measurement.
{"formula": "Zr2CdIn", "space_group": "Cmmm", "property": "relaxed structure and formation energy", "method": {"name": "r²SCAN", "program": "dft", "known_error": "On alloys and other crystals with few anions or none in our tests, it missed measured formation enthalpies by 0.05 eV per atom and volumes by 1.5% on average. Its competing phases and elements may have used any of our builds. Put on one zero, their energies agreed within 0.13 meV per atom in nine of ten, but about one magnetic run in fifty ended in another state."}, "notes": ["A learned potential took the relaxation's first steps, and DFT finished it. No distortion of lower symmetry was looked for, except any that an order of spins or orbitals brings, so the crystal may be unstable against one.", "The hull is built from a list of measured and predicted phases of these elements, in the same method. Most of those were relaxed by a learned potential and then loosely by DFT, which in a few left the potential's cell as it was.", "In our tests the cohesive energies of 22 transition metals missed by 0.4 eV per atom on average, and a compound carries its elements' errors in proportion.", "The states at the Fermi level are averaged over about 0.1 eV.", "The formation energy is relative to ω-Zr (lower in r²SCAN than its usual form), hcp Cd and tetragonal In.", "Our list of phases has no other structure of this formula, so none was compared."], "structure": {"cell": {"a": 6.284, "b": 8.736, "c": 3.154}, "sites": [["Zr", "4e", 0.25, 0.25, 0], ["Cd", "2c", 0.5, 0, 0.5], ["In", "2d", 0, 0, 0.5]], "relaxed_in": "r²SCAN", "before_relaxation": {"source": "a calculated one from the Alexandria database", "space_group": "Cmmm", "cell": {"a": 6.323, "b": 8.838, "c": 3.138}, "sites": [["Zr", "4e", 0.25, 0.25, 0], ["Cd", "2c", 0.5, 0, 0.5], ["In", "2d", 0, 0, 0.5]]}}, "values": {"formation_energy_eV_per_atom": -0.305, "energy_above_hull_meV_per_atom": 0, "cohesive_energy_eV_per_atom": 4.02, "band_gap_eV": 0.0, "states_at_fermi_level_per_eV_per_atom": 0.69, "unenhanced_sommerfeld_coefficient_mJ_per_K2_per_mol_of_atoms": 1.63, "density_g_per_cm3": 7.86, "volume_Å3_per_atom": 21.64, "magnetic_order": "none", "dimensions_of_bonding": 3, "is_polar": false, "nearest_neighbours_Å": {"Zr–Cd": 3.12, "Zr–In": 3.12}, "neighbours": {"Zr": "4 In at 3.12 Å, 4 Cd at 3.12 Å and 4 Zr (2 at 3.14 and 2 at 3.15 Å) [cuboctahedron]", "Cd": "8 Zr at 3.12 Å, 2 In at 3.14 Å and 2 Cd at 3.15 Å [cuboctahedron]", "In": "8 Zr at 3.12 Å, 2 Cd at 3.14 Å and 2 In at 3.15 Å [cuboctahedron]"}, "lowest_mixture_of_other_formulas": [{"formula": "Zr3CdIn2", "space_group": "Cmmm", "share_of_atoms": 0.6, "formation_energy_eV_per_atom": -0.35, "structure_is_by_analogy": true}, {"formula": "Zr5Cd2In", "space_group": "I4/mmm", "share_of_atoms": 0.267, "formation_energy_eV_per_atom": -0.223, "structure_is_from": "Alexandria"}, {"formula": "Zr2Cd5In", "space_group": "Pbam", "share_of_atoms": 0.133, "formation_energy_eV_per_atom": -0.223, "structure_is_from": "Alexandria"}], "energy_above_that_mixture_meV_per_atom": -5}, "notes_on_the_results": {"notes": ["Weak moments appear on a coarse mesh of k-points, but not on the finest."]}, "run_times": {"relaxation_and_ground_state": ["The learned potential PET-MAD, first guess at the structure, which DFT may not use (4 atoms): 16 s on 4 vCPUs (AMD EPYC).", "r²SCAN single point, 9 runs: from 7 s to 34 s (both of those: 4 atoms, 384 k-points, spin-polarised, light settings) on 4 vCPUs, summing to 2.5 min.", "r²SCAN relaxation, 5 runs (4 atoms): from 20 s (432 k-points, spin-polarised, 6 steps) to 4.7 min (2,496 k-points, spin-polarised, 5 steps) on 4 vCPUs, summing to 8.6 min.", "r²SCAN single point with band energies (4 atoms, 540 k-points, bands at 403 k-points): 38 s on 4 vCPUs (Intel Xeon Platinum 8259CL).", "Together these used 48 vCPU-minutes."]}}